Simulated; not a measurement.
{"material": "amorphous Er₂Si₂O₇ on 4H-SiC", "family": "amorphous insulators on GaN and silicon carbide", "design": {"channel": "4H-SiC", "host": "Er", "guest": "Si", "share": 0.5, "nitrogen": 0}, "what": "one periodic stack of amorphous Er₂Si₂O₇ and 4H-SiC(0001), with two interfaces", "formula": "Er18C120H24O75Si138", "method": "Quenched from the melt with the learned potential PET-MAD, and partly relaxed in r²SCAN (our DFT code) with the channel's inner planes held. The barriers use this stack's line-up, HSE06 edges for the channel, and dielectric-dependent PBE0 edges for the vibrating glass. The channel is two mirrored halves, whose backs are capped with hydrogen and face each other across a gap.", "check_against_measurements": {"summary": "Barriers for holes were compared with 18 photoemission values from three groups, mostly of simple oxides on GaN. A change of insulator within one group's values was 0.63 eV off, against 1.03 eV for predicting no change, but among the metal oxides alone it was hardly better than predicting no change. Barriers for electrons failed the same check (1.6 eV off, no better than no change), and oxynitrides, the interface's own dipole and the other properties are unchecked.", "properties": {"barrier for holes": {"bar": "missed, with an error in a change of 0.63 eV, where 0.5 was allowed and predicting no change gives 1.03", "least_change_taken_as_resolved": "0.65 eV"}}, "failed": {"barrier for electrons": "an error in a change of 1.63 eV, against a bar of 0.50 and 1.60 for predicting no change"}}, "known_limit": "Against 12 measured cases on GaN and SiC, ten of this method's conduction edges were within about 0.8 eV, as often high as low. MgO's was about 3 eV too low, and that of an oxide of Al and Ti 1.5 eV too high. So a change in the barrier for electrons between insulators was no better than predicting none. Where our DFT code holds a lanthanide's 4f shell in the core, it uses pslibrary's PAW files with an added f projector. That projector was set by agreement with VASP, so a repeat in VASP isn't wholly independent.", "caveats": ["The learned potential treated Er as Y. DFT has Er with its 4f shell in the core, so the edges leave out any 4f levels.", "By our own rule, a cell is partly crystallised if its cations' strongest Bragg peak is over half a perfect crystal's. Glassy ones have 0.15 to 0.4 of it, and some lie between.", "The hybrid's gaps of these glasses can miss those of real films by about 2 eV either way. Silica's is 9.9 eV against a measured 8.9 (Afanas'ev and Stesmans, 2000), and MgO's barriers on GaN are 2.3 eV for holes and 0.1 for electrons, against a measured 1.2 and 2.8 (Supardan and colleagues, 2019)."], "against_photoemission": "This very pair wasn't compared. In the check's SiO₂ on 4H-SiC, the insulator's conduction edge over the channel's valence edge is 0.13 eV above one group's measured value, and the barrier for holes is 0.88 eV above one group's measured value. This design may miss by another amount.", "quench_ps": 13.8, "partly_crystallised": false, "strongest_bragg_peak_of_the_cations": 0.211, "barriers_ev": {"electrons": 1.691, "holes": 2.473}, "r2scan_gap_at_one_k_point_ev": 2.653, "largest_force_left_ev_angstrom": 0.073, "structure_from_learned_potential": {"lattice_angstrom": [[9.228, 5.328, 0.0], [-9.228, 5.328, 0.0], [0.0, 0.0, 45.434]], "sites_fractional": [["Si", 0.0019, 0.5075, 0.6026], ["Si", 0.1693, 0.8381, 0.6032], ["Si", 0.0048, 0.005, 0.6037], ["Si", 0.1684, 0.3398, 0.605], ["Si", 0.3393, 0.6774, 0.6052], ["Si", 0.3353, 0.1692, 0.6029], ["Si", 0.5002, 0.5048, 0.601], ["Si", 0.6711, 0.8373, 0.6032], ["Si", 0.5076, 0.0045, 0.6037], ["Si", 0.6703, 0.3442, 0.6022], ["Si", 0.8329, 0.671, 0.6017], ["Si", 0.8365, 0.1723, 0.6025], ["C", 0.1715, 0.6731, 0.59], ["C", 0.3385, 0.0033, 0.5898], ["C", 0.1695, 0.1726, 0.59], ["C", 0.3333, 0.5064, 0.5905], ["C", 0.5046, 0.8385, 0.5894], ["C", 0.4998, 0.3356, 0.589], ["C", 0.6675, 0.6706, 0.5879], ["C", 0.8385, 0.0056, 0.5898], ["C", 0.6697, 0.1743, 0.5898], ["C", 0.8355, 0.5061, 0.588], ["C", 0.0017, 0.8372, 0.5896], ["C", 0.0027, 0.3383, 0.5898], ["Si", 0.168, 0.6682, 0.5481], ["Si", 0.3345, 0.0002, 0.5479], ["Si", 0.1668, 0.1679, 0.5481], ["Si", 0.3328, 0.5013, 0.5482], ["Si", 0.5003, 0.8338, 0.548], ["Si", 0.4997, 0.3331, 0.5474], ["Si", 0.6667, 0.6675, 0.5471], ["Si", 0.8345, 0.0009, 0.5479], ["Si", 0.6669, 0.168, 0.5478], ["Si", 0.8336, 0.5009, 0.5472], ["Si", 0.0001, 0.8338, 0.5478], ["Si", 0.0006, 0.3338, 0.548], ["C", 0.1667, 0.5, 0.534], ["C", 0.3333, 0.8333, 0.534], ["C", 0.1667, 1.0, 0.534], ["C", 0.3333, 0.3333, 0.534], ["C", 0.5, 0.6667, 0.534], ["C", 0.5, 0.1667, 0.534], ["C", 0.6667, 0.5, 0.534], ["C", 0.8333, 0.8333, 0.534], ["C", 0.6667, 1.0, 0.534], ["C", 0.8333, 0.3333, 0.534], ["C", 0.0, 0.6667, 0.534], ["C", 0.0, 0.1667, 0.534], ["Si", 0.1667, 0.5, 0.4923], ["Si", 0.3333, 0.8333, 0.4923], ["Si", 0.1667, 1.0, 0.4923], ["Si", 0.3333, 0.3333, 0.4923], ["Si", 0.5, 0.6667, 0.4923], ["Si", 0.5, 0.1667, 0.4923], ["Si", 0.6667, 0.5, 0.4923], ["Si", 0.8333, 0.8333, 0.4923], ["Si", 0.6667, 1.0, 0.4923], ["Si", 0.8333, 0.3333, 0.4923], ["Si", 0.0, 0.6667, 0.4923], ["Si", 0.0, 0.1667, 0.4923], ["C", 0.1667, 0.6667, 0.4784], ["C", 0.3333, 0.0, 0.4784], ["C", 0.1667, 0.1667, 0.4784], ["C", 0.3333, 0.5, 0.4784], ["C", 0.5, 0.8333, 0.4784], ["C", 0.5, 0.3333, 0.4784], ["C", 0.6667, 0.6667, 0.4784], ["C", 0.8333, 0.0, 0.4784], ["C", 0.6667, 0.1667, 0.4784], ["C", 0.8333, 0.5, 0.4784], ["C", 0.0, 0.8333, 0.4784], ["C", 0.0, 0.3333, 0.4784], ["Si", 0.1667, 0.6667, 0.4369], ["Si", 0.3333, 0.0, 0.4369], ["Si", 0.1667, 0.1667, 0.4369], ["Si", 0.3333, 0.5, 0.4369], ["Si", 0.5, 0.8333, 0.4369], ["Si", 0.5, 0.3333, 0.4369], ["Si", 0.6667, 0.6667, 0.4369], ["Si", 0.8333, 0.0, 0.4369], ["Si", 0.6667, 0.1667, 0.4369], ["Si", 0.8333, 0.5, 0.4369], ["Si", 0.0, 0.8333, 0.4369], ["Si", 0.0, 0.3333, 0.4369], ["C", 1.0, 0.5, 0.4232], ["C", 0.1667, 0.8333, 0.4232], ["C", 0.0, 0.0, 0.4232], ["C", 0.1667, 0.3333, 0.4232], ["C", 0.3333, 0.6667, 0.4232], ["C", 0.3333, 0.1667, 0.4232], ["C", 0.5, 0.5, 0.4232], ["C", 0.6667, 0.8333, 0.4232], ["C", 0.5, 1.0, 0.4232], ["C", 0.6667, 0.3333, 0.4232], ["C", 0.8333, 0.6667, 0.4232], ["C", 0.8333, 0.1667, 0.4232], ["Si", 1.0, 0.5, 0.3815], ["Si", 0.1667, 0.8333, 0.3815], ["Si", 0.0, 0.0, 0.3815], ["Si", 0.1667, 0.3333, 0.3815], ["Si", 0.3333, 0.6667, 0.3815], ["Si", 0.3333, 0.1667, 0.3815], ["Si", 0.5, 0.5, 0.3815], ["Si", 0.6667, 0.8333, 0.3815], ["Si", 0.5, 1.0, 0.3815], ["Si", 0.6667, 0.3333, 0.3815], ["Si", 0.8333, 0.6667, 0.3815], ["Si", 0.8333, 0.1667, 0.3815], ["C", 0.1667, 0.6667, 0.3676], ["C", 0.3333, 0.0, 0.3676], ["C", 0.1667, 0.1667, 0.3676], ["C", 0.3333, 0.5, 0.3676], ["C", 0.5, 0.8333, 0.3676], ["C", 0.5, 0.3333, 0.3676], ["C", 0.6667, 0.6667, 0.3676], ["C", 0.8333, 0.0, 0.3676], ["C", 0.6667, 0.1667, 0.3676], ["C", 0.8333, 0.5, 0.3676], ["C", 0.0, 0.8333, 0.3676], ["C", 0.0, 0.3333, 0.3676], ["H", 0.1667, 0.6667, 0.3441], ["H", 0.3333, 0.0, 0.3441], ["H", 0.1667, 0.1667, 0.3441], ["H", 0.3333, 0.5, 0.3441], ["H", 0.5, 0.8333, 0.3441], ["H", 0.5, 0.3333, 0.3441], ["H", 0.6667, 0.6667, 0.3441], ["H", 0.8333, 0.0, 0.3441], ["H", 0.6667, 0.1667, 0.3441], ["H", 0.8333, 0.5, 0.3441], ["H", 0.0, 0.8333, 0.3441], ["H", 0.0, 0.3333, 0.3441], ["Si", 0.9952, 0.5005, 0.0003], ["Si", 0.159, 0.8347, 0.0006], ["Si", 0.996, 0.0045, 0.0003], ["Si", 0.1618, 0.332, 0.9996], ["Si", 0.3317, 0.6645, 0.9985], ["Si", 0.3347, 0.1673, 0.9981], ["Si", 0.4972, 0.4984, 0.9983], ["Si", 0.6645, 0.8295, 0.9977], ["Si", 0.4919, 0.9964, 0.9982], ["Si", 0.6666, 0.3407, 0.0018], ["Si", 0.8273, 0.6621, 0.0019], ["Si", 0.828, 0.1659, 0.0021], ["C", 0.1648, 0.6674, 0.0127], ["C", 0.3291, 0.999, 0.0135], ["C", 0.1661, 0.1671, 0.0128], ["C", 0.3292, 0.4979, 0.0126], ["C", 0.4982, 0.8328, 0.0123], ["C", 0.4973, 0.3336, 0.0138], ["C", 0.6621, 0.6646, 0.0138], ["C", 0.8287, 0.9984, 0.014], ["C", 0.66, 0.1663, 0.0126], ["C", 0.8329, 0.5004, 0.0159], ["C", 0.9935, 0.8355, 0.0136], ["C", 0.9972, 0.3344, 0.0142], ["Si", 0.1669, 0.6669, 0.055], ["Si", 0.333, 1.0, 0.0551], ["Si", 0.167, 0.1668, 0.055], ["Si", 0.3327, 0.4997, 0.0548], ["Si", 0.4997, 0.8332, 0.0545], ["Si", 0.4993, 0.3336, 0.0552], ["Si", 0.6653, 0.6662, 0.0552], ["Si", 0.8323, 0.9989, 0.0555], ["Si", 0.6648, 0.1661, 0.0552], ["Si", 0.8332, 0.4999, 0.0565], ["Si", 0.9989, 0.8344, 0.0556], ["Si", 0.0001, 0.334, 0.0556], ["C", 0.1667, 0.5, 0.0692], ["C", 0.3333, 0.8333, 0.0692], ["C", 0.1667, 1.0, 0.0692], ["C", 0.3333, 0.3333, 0.0692], ["C", 0.5, 0.6667, 0.0692], ["C", 0.5, 0.1667, 0.0692], ["C", 0.6667, 0.5, 0.0692], ["C", 0.8333, 0.8333, 0.0692], ["C", 0.6667, 1.0, 0.0692], ["C", 0.8333, 0.3333, 0.0692], ["C", 0.0, 0.6667, 0.0692], ["C", 0.0, 0.1667, 0.0692], ["Si", 0.1667, 0.5, 0.1108], ["Si", 0.3333, 0.8333, 0.1108], ["Si", 0.1667, 1.0, 0.1108], ["Si", 0.3333, 0.3333, 0.1108], ["Si", 0.5, 0.6667, 0.1108], ["Si", 0.5, 0.1667, 0.1108], ["Si", 0.6667, 0.5, 0.1108], ["Si", 0.8333, 0.8333, 0.1108], ["Si", 0.6667, 1.0, 0.1108], ["Si", 0.8333, 0.3333, 0.1108], ["Si", 0.0, 0.6667, 0.1108], ["Si", 0.0, 0.1667, 0.1108], ["C", 0.1667, 0.6667, 0.1247], ["C", 0.3333, 0.0, 0.1247], ["C", 0.1667, 0.1667, 0.1247], ["C", 0.3333, 0.5, 0.1247], ["C", 0.5, 0.8333, 0.1247], ["C", 0.5, 0.3333, 0.1247], ["C", 0.6667, 0.6667, 0.1247], ["C", 0.8333, 0.0, 0.1247], ["C", 0.6667, 0.1667, 0.1247], ["C", 0.8333, 0.5, 0.1247], ["C", 0.0, 0.8333, 0.1247], ["C", 0.0, 0.3333, 0.1247], ["Si", 0.1667, 0.6667, 0.1663], ["Si", 0.3333, 0.0, 0.1663], ["Si", 0.1667, 0.1667, 0.1663], ["Si", 0.3333, 0.5, 0.1663], ["Si", 0.5, 0.8333, 0.1663], ["Si", 0.5, 0.3333, 0.1663], ["Si", 0.6667, 0.6667, 0.1663], ["Si", 0.8333, 0.0, 0.1663], ["Si", 0.6667, 0.1667, 0.1663], ["Si", 0.8333, 0.5, 0.1663], ["Si", 0.0, 0.8333, 0.1663], ["Si", 0.0, 0.3333, 0.1663], ["C", 1.0, 0.5, 0.18], ["C", 0.1667, 0.8333, 0.18], ["C", 0.0, 0.0, 0.18], ["C", 0.1667, 0.3333, 0.18], ["C", 0.3333, 0.6667, 0.18], ["C", 0.3333, 0.1667, 0.18], ["C", 0.5, 0.5, 0.18], ["C", 0.6667, 0.8333, 0.18], ["C", 0.5, 1.0, 0.18], ["C", 0.6667, 0.3333, 0.18], ["C", 0.8333, 0.6667, 0.18], ["C", 0.8333, 0.1667, 0.18], ["Si", 1.0, 0.5, 0.2217], ["Si", 0.1667, 0.8333, 0.2217], ["Si", 0.0, 0.0, 0.2217], ["Si", 0.1667, 0.3333, 0.2217], ["Si", 0.3333, 0.6667, 0.2217], ["Si", 0.3333, 0.1667, 0.2217], ["Si", 0.5, 0.5, 0.2217], ["Si", 0.6667, 0.8333, 0.2217], ["Si", 0.5, 1.0, 0.2217], ["Si", 0.6667, 0.3333, 0.2217], ["Si", 0.8333, 0.6667, 0.2217], ["Si", 0.8333, 0.1667, 0.2217], ["C", 0.1667, 0.6667, 0.2356], ["C", 0.3333, 0.0, 0.2356], ["C", 0.1667, 0.1667, 0.2356], ["C", 0.3333, 0.5, 0.2356], ["C", 0.5, 0.8333, 0.2356], ["C", 0.5, 0.3333, 0.2356], ["C", 0.6667, 0.6667, 0.2356], ["C", 0.8333, 0.0, 0.2356], ["C", 0.6667, 0.1667, 0.2356], ["C", 0.8333, 0.5, 0.2356], ["C", 0.0, 0.8333, 0.2356], ["C", 0.0, 0.3333, 0.2356], ["H", 0.1667, 0.6667, 0.2591], ["H", 0.3333, 0.0, 0.2591], ["H", 0.1667, 0.1667, 0.2591], ["H", 0.3333, 0.5, 0.2591], ["H", 0.5, 0.8333, 0.2591], ["H", 0.5, 0.3333, 0.2591], ["H", 0.6667, 0.6667, 0.2591], ["H", 0.8333, 0.0, 0.2591], ["H", 0.6667, 0.1667, 0.2591], ["H", 0.8333, 0.5, 0.2591], ["H", 0.0, 0.8333, 0.2591], ["H", 0.0, 0.3333, 0.2591], ["Si", 0.8379, 0.4873, 0.9449], ["Si", 0.5868, 0.9064, 0.89], ["O", 0.6745, 0.3781, 0.6385], ["O", 0.1713, 0.8618, 0.6393], ["Si", 0.9812, 0.1727, 0.9508], ["O", 0.5134, 0.5032, 0.6368], ["O", 0.352, 0.3817, 0.7591], ["O", 0.6991, 0.1736, 0.735], ["Er", 0.5281, 0.2005, 0.9346], ["Si", 0.3486, 0.6911, 0.6771], ["Si", 0.8142, 0.214, 0.9056], ["O", 0.3777, 0.3284, 0.8471], ["O", 0.5371, 0.2919, 0.7287], ["Er", 0.8606, 0.6266, 0.7558], ["Er", 0.4794, 0.0588, 0.7069], ["O", 0.9467, 0.1875, 0.9165], ["O", 0.5663, 0.2856, 0.8081], ["O", 0.9562, 0.902, 0.8899], ["Si", 0.0768, 0.9504, 0.7172], ["O", 0.6445, 0.4984, 0.8525], ["O", 0.2868, 0.3525, 0.6934], ["O", 0.6679, 0.8191, 0.9622], ["O", 0.1304, 0.3089, 0.9633], ["O", 0.8614, 0.2307, 0.8153], ["Er", 0.8979, 0.1261, 0.7264], ["O", 0.21, 0.1242, 0.8073], ["O", 0.222, 0.055, 0.8634], ["O", 0.1654, 0.8603, 0.9044], ["O", 0.6545, 0.0641, 0.9075], ["O", 0.4761, 0.9933, 0.9617], ["O", 0.4949, 0.4992, 0.9629], ["O", 0.8372, 0.4507, 0.8305], ["Er", 0.7824, 0.7661, 0.8548], ["O", 0.1668, 0.345, 0.6409], ["O", 0.3343, 0.6628, 0.9621], ["O", 0.5352, 0.9049, 0.7986], ["O", 0.9289, 0.9475, 0.7062], ["O", 0.7613, 0.3892, 0.7681], ["O", 0.3092, 0.7226, 0.8345], ["Er", 0.4777, 0.4959, 0.719], ["O", 0.4823, 0.6746, 0.6899], ["Si", 0.7061, 0.3322, 0.7353], ["Er", 0.7213, 0.7974, 0.6817], ["Er", 0.9937, 0.132, 0.8007], ["O", 0.319, 0.1482, 0.6392], ["O", 0.8391, 0.1632, 0.9662], ["O", 0.4501, 0.519, 0.8872], ["Si", 0.8994, 0.344, 0.8421], ["O", 0.6601, 0.5499, 0.685], ["O", 0.508, 0.2999, 0.8961], ["O", 0.4346, 0.7958, 0.9057], ["Si", 0.4826, 0.8186, 0.8297], ["O", 0.8299, 0.2528, 0.8713], ["O", 0.693, 0.99, 0.6877], ["Er", 0.9628, 0.8173, 0.9343], ["O", 0.0473, 0.789, 0.725], ["O", 0.7398, 0.5985, 0.8014], ["O", 0.6723, 0.2088, 0.6783], ["Er", 0.35, 0.1782, 0.7685], ["O", 0.5606, 0.9373, 0.8561], ["Er", 0.6768, 0.7939, 0.7853], ["Si", 0.2262, 0.1757, 0.8414], ["O", 0.8254, 0.1699, 0.6389], ["O", 0.6776, 0.8234, 0.8922], ["O", 0.79, 0.329, 0.9239], ["O", 0.977, 0.4998, 0.964], ["O", 0.0016, 0.2809, 0.689], ["O", 0.8068, 0.658, 0.6381], ["Si", 0.0973, 0.9009, 0.8764], ["O", 0.8316, 0.6418, 0.9665], ["O", 0.03, 0.0045, 0.6402], ["O", 0.7971, 0.0258, 0.7687], ["O", 0.99, 0.0256, 0.9619], ["O", 0.2192, 0.444, 0.8004], ["Si", 0.6839, 0.4468, 0.8197], ["O", 0.1452, 0.0632, 0.7439], ["O", 0.5408, 0.7015, 0.8292], ["O", 0.0688, 0.6829, 0.7782], ["Er", 0.6718, 0.1401, 0.7859], ["O", 0.1946, 0.0101, 0.6885], ["Si", 0.1759, 0.0063, 0.6531], ["O", 0.6839, 0.3698, 0.9653], ["Er", 0.2822, 0.4892, 0.8446], ["O", 0.9955, 0.5159, 0.6374], ["O", 0.829, 0.4648, 0.716], ["O", 0.6853, 0.6825, 0.7438], ["Er", 0.0826, 0.6569, 0.8239], ["O", 0.1403, 0.8356, 0.9648], ["Er", 0.292, 0.8127, 0.9367], ["Si", 0.2247, 0.4252, 0.7654], ["O", 0.065, 0.2845, 0.7573], ["O", 0.0646, 0.4672, 0.8484], ["Er", 0.2332, 0.7581, 0.7439], ["O", 0.874, 0.5958, 0.9174], ["O", 0.1933, 0.5395, 0.6824], ["O", 0.3527, 0.1708, 0.9627], ["O", 0.3879, 0.9965, 0.7506], ["Er", 0.5123, 0.6542, 0.9314], ["Si", 0.6583, 0.5145, 0.6511], ["Si", 0.6826, 0.0821, 0.6603], ["O", 0.3526, 0.7007, 0.6408], ["Er", 0.8936, 0.4032, 0.6752], ["O", 0.1077, 0.2261, 0.8454], ["Si", 0.4983, 0.4084, 0.8739], ["Si", 0.1692, 0.374, 0.6768], ["O", 0.2771, 0.5755, 0.7473], ["O", 0.8499, 0.9064, 0.8173], ["O", 0.5338, 0.0089, 0.64], ["O", 0.021, 0.7829, 0.8502], ["O", 0.3444, 0.8203, 0.696], ["O", 0.6839, 0.843, 0.6382]]}, "structure_after_r2scan": {"lattice_angstrom": [[9.228, 5.328, 0.0], [-9.228, 5.328, 0.0], [0.0, 0.0, 45.434]], "sites_fractional": [["Si", 0.999, 0.5018, 0.6039], ["Si", 0.1669, 0.8329, 0.6029], ["Si", 0.0022, 0.0002, 0.6034], ["Si", 0.1666, 0.3338, 0.6052], ["Si", 0.3369, 0.6711, 0.6047], ["Si", 0.3317, 0.1637, 0.6034], ["Si", 0.4993, 0.5005, 0.6017], ["Si", 0.6687, 0.8355, 0.6022], ["Si", 0.5036, 0.9995, 0.603], ["Si", 0.6682, 0.3383, 0.6025], ["Si", 0.83, 0.6667, 0.6024], ["Si", 0.8345, 0.1676, 0.6025], ["C", 0.1684, 0.6675, 0.5904], ["C", 0.3358, 0.9995, 0.5896], ["C", 0.1674, 0.1683, 0.5899], ["C", 0.3322, 0.5011, 0.5907], ["C", 0.501, 0.8338, 0.5889], ["C", 0.4979, 0.3312, 0.5895], ["C", 0.6656, 0.6675, 0.5883], ["C", 0.8372, 0.0026, 0.5894], ["C", 0.6681, 0.1701, 0.5898], ["C", 0.8337, 0.5024, 0.5888], ["C", 0.9988, 0.8323, 0.5895], ["C", 0.0012, 0.3344, 0.5903], ["Si", 0.1672, 0.6669, 0.5483], ["Si", 0.3341, 0.9997, 0.5479], ["Si", 0.1666, 0.1672, 0.5481], ["Si", 0.3327, 0.5002, 0.5483], ["Si", 0.4996, 0.8329, 0.5477], ["Si", 0.4992, 0.3322, 0.5477], ["Si", 0.6664, 0.6669, 0.5473], ["Si", 0.8347, 0.0007, 0.5477], ["Si", 0.6668, 0.1676, 0.5478], ["Si", 0.8335, 0.5005, 0.5476], ["Si", 0.9993, 0.8327, 0.5478], ["Si", 0.0004, 0.3333, 0.5483], ["C", 0.1667, 0.5, 0.534], ["C", 0.3333, 0.8333, 0.534], ["C", 0.1667, 1.0, 0.534], ["C", 0.3333, 0.3333, 0.534], ["C", 0.5, 0.6667, 0.534], ["C", 0.5, 0.1667, 0.534], ["C", 0.6667, 0.5, 0.534], ["C", 0.8333, 0.8333, 0.534], ["C", 0.6667, 1.0, 0.534], ["C", 0.8333, 0.3333, 0.534], ["C", 0.0, 0.6667, 0.534], ["C", 0.0, 0.1667, 0.534], ["Si", 0.1667, 0.5, 0.4923], ["Si", 0.3333, 0.8333, 0.4923], ["Si", 0.1667, 1.0, 0.4923], ["Si", 0.3333, 0.3333, 0.4923], ["Si", 0.5, 0.6667, 0.4923], ["Si", 0.5, 0.1667, 0.4923], ["Si", 0.6667, 0.5, 0.4923], ["Si", 0.8333, 0.8333, 0.4923], ["Si", 0.6667, 1.0, 0.4923], ["Si", 0.8333, 0.3333, 0.4923], ["Si", 0.0, 0.6667, 0.4923], ["Si", 0.0, 0.1667, 0.4923], ["C", 0.1667, 0.6667, 0.4784], ["C", 0.3333, 0.0, 0.4784], ["C", 0.1667, 0.1667, 0.4784], ["C", 0.3333, 0.5, 0.4784], ["C", 0.5, 0.8333, 0.4784], ["C", 0.5, 0.3333, 0.4784], ["C", 0.6667, 0.6667, 0.4784], ["C", 0.8333, 0.0, 0.4784], ["C", 0.6667, 0.1667, 0.4784], ["C", 0.8333, 0.5, 0.4784], ["C", 0.0, 0.8333, 0.4784], ["C", 0.0, 0.3333, 0.4784], ["Si", 0.1667, 0.6667, 0.4369], ["Si", 0.3333, 0.0, 0.4369], ["Si", 0.1667, 0.1667, 0.4369], ["Si", 0.3333, 0.5, 0.4369], ["Si", 0.5, 0.8333, 0.4369], ["Si", 0.5, 0.3333, 0.4369], ["Si", 0.6667, 0.6667, 0.4369], ["Si", 0.8333, 0.0, 0.4369], ["Si", 0.6667, 0.1667, 0.4369], ["Si", 0.8333, 0.5, 0.4369], ["Si", 0.0, 0.8333, 0.4369], ["Si", 0.0, 0.3333, 0.4369], ["C", 1.0, 0.5, 0.4232], ["C", 0.1667, 0.8333, 0.4232], ["C", 0.0, 0.0, 0.4232], ["C", 0.1667, 0.3333, 0.4232], ["C", 0.3333, 0.6667, 0.4232], ["C", 0.3333, 0.1667, 0.4232], ["C", 0.5, 0.5, 0.4232], ["C", 0.6667, 0.8333, 0.4232], ["C", 0.5, 1.0, 0.4232], ["C", 0.6667, 0.3333, 0.4232], ["C", 0.8333, 0.6667, 0.4232], ["C", 0.8333, 0.1667, 0.4232], ["Si", 1.0, 0.5, 0.3815], ["Si", 0.1667, 0.8333, 0.3815], ["Si", 0.0, 0.0, 0.3815], ["Si", 0.1667, 0.3333, 0.3815], ["Si", 0.3333, 0.6667, 0.3815], ["Si", 0.3333, 0.1667, 0.3815], ["Si", 0.5, 0.5, 0.3815], ["Si", 0.6667, 0.8333, 0.3815], ["Si", 0.5, 1.0, 0.3815], ["Si", 0.6667, 0.3333, 0.3815], ["Si", 0.8333, 0.6667, 0.3815], ["Si", 0.8333, 0.1667, 0.3815], ["C", 0.1667, 0.6667, 0.3676], ["C", 0.3333, 0.0, 0.3676], ["C", 0.1667, 0.1667, 0.3676], ["C", 0.3333, 0.5, 0.3676], ["C", 0.5, 0.8333, 0.3676], ["C", 0.5, 0.3333, 0.3676], ["C", 0.6667, 0.6667, 0.3676], ["C", 0.8333, 0.0, 0.3676], ["C", 0.6667, 0.1667, 0.3676], ["C", 0.8333, 0.5, 0.3676], ["C", 0.0, 0.8333, 0.3676], ["C", 0.0, 0.3333, 0.3676], ["H", 0.1667, 0.6667, 0.3441], ["H", 0.3333, 0.0, 0.3441], ["H", 0.1667, 0.1667, 0.3441], ["H", 0.3333, 0.5, 0.3441], ["H", 0.5, 0.8333, 0.3441], ["H", 0.5, 0.3333, 0.3441], ["H", 0.6667, 0.6667, 0.3441], ["H", 0.8333, 0.0, 0.3441], ["H", 0.6667, 0.1667, 0.3441], ["H", 0.8333, 0.5, 0.3441], ["H", 0.0, 0.8333, 0.3441], ["H", 0.0, 0.3333, 0.3441], ["Si", 0.9974, 0.4982, 0.0007], ["Si", 0.1624, 0.8314, 0.0002], ["Si", 0.9986, 0.0001, 0.0007], ["Si", 0.1643, 0.3302, 0.0003], ["Si", 0.3335, 0.6621, 0.9987], ["Si", 0.335, 0.1656, 0.9989], ["Si", 0.4992, 0.4966, 0.999], ["Si", 0.663, 0.8278, 0.9981], ["Si", 0.4949, 0.9963, 0.9986], ["Si", 0.6719, 0.3418, 0.0013], ["Si", 0.8292, 0.6686, 0.0009], ["Si", 0.8323, 0.1634, 0.0018], ["C", 0.1664, 0.6647, 0.0128], ["C", 0.331, 0.9976, 0.0135], ["C", 0.1674, 0.1654, 0.0134], ["C", 0.3312, 0.4963, 0.013], ["C", 0.4983, 0.8322, 0.0127], ["C", 0.501, 0.3322, 0.0137], ["C", 0.6622, 0.6642, 0.0143], ["C", 0.8304, 0.9958, 0.014], ["C", 0.6645, 0.1667, 0.0121], ["C", 0.8355, 0.5036, 0.0149], ["C", 0.9988, 0.8348, 0.014], ["C", 0.9988, 0.3327, 0.0144], ["Si", 0.167, 0.6663, 0.055], ["Si", 0.3329, 0.9994, 0.055], ["Si", 0.1671, 0.1663, 0.0552], ["Si", 0.333, 0.4994, 0.0549], ["Si", 0.4995, 0.833, 0.0546], ["Si", 0.5003, 0.3333, 0.0552], ["Si", 0.6654, 0.6662, 0.0552], ["Si", 0.8325, 0.9982, 0.0554], ["Si", 0.6656, 0.1662, 0.055], ["Si", 0.8335, 0.5007, 0.0559], ["Si", 0.9999, 0.8342, 0.0555], ["Si", 0.0002, 0.3336, 0.0557], ["C", 0.1667, 0.5, 0.0692], ["C", 0.3333, 0.8333, 0.0692], ["C", 0.1667, 1.0, 0.0692], ["C", 0.3333, 0.3333, 0.0692], ["C", 0.5, 0.6667, 0.0692], ["C", 0.5, 0.1667, 0.0692], ["C", 0.6667, 0.5, 0.0692], ["C", 0.8333, 0.8333, 0.0692], ["C", 0.6667, 1.0, 0.0692], ["C", 0.8333, 0.3333, 0.0692], ["C", 0.0, 0.6667, 0.0692], ["C", 0.0, 0.1667, 0.0692], ["Si", 0.1667, 0.5, 0.1108], ["Si", 0.3333, 0.8333, 0.1108], ["Si", 0.1667, 1.0, 0.1108], ["Si", 0.3333, 0.3333, 0.1108], ["Si", 0.5, 0.6667, 0.1108], ["Si", 0.5, 0.1667, 0.1108], ["Si", 0.6667, 0.5, 0.1108], ["Si", 0.8333, 0.8333, 0.1108], ["Si", 0.6667, 1.0, 0.1108], ["Si", 0.8333, 0.3333, 0.1108], ["Si", 0.0, 0.6667, 0.1108], ["Si", 0.0, 0.1667, 0.1108], ["C", 0.1667, 0.6667, 0.1247], ["C", 0.3333, 0.0, 0.1247], ["C", 0.1667, 0.1667, 0.1247], ["C", 0.3333, 0.5, 0.1247], ["C", 0.5, 0.8333, 0.1247], ["C", 0.5, 0.3333, 0.1247], ["C", 0.6667, 0.6667, 0.1247], ["C", 0.8333, 0.0, 0.1247], ["C", 0.6667, 0.1667, 0.1247], ["C", 0.8333, 0.5, 0.1247], ["C", 0.0, 0.8333, 0.1247], ["C", 0.0, 0.3333, 0.1247], ["Si", 0.1667, 0.6667, 0.1663], ["Si", 0.3333, 0.0, 0.1663], ["Si", 0.1667, 0.1667, 0.1663], ["Si", 0.3333, 0.5, 0.1663], ["Si", 0.5, 0.8333, 0.1663], ["Si", 0.5, 0.3333, 0.1663], ["Si", 0.6667, 0.6667, 0.1663], ["Si", 0.8333, 0.0, 0.1663], ["Si", 0.6667, 0.1667, 0.1663], ["Si", 0.8333, 0.5, 0.1663], ["Si", 0.0, 0.8333, 0.1663], ["Si", 0.0, 0.3333, 0.1663], ["C", 1.0, 0.5, 0.18], ["C", 0.1667, 0.8333, 0.18], ["C", 0.0, 0.0, 0.18], ["C", 0.1667, 0.3333, 0.18], ["C", 0.3333, 0.6667, 0.18], ["C", 0.3333, 0.1667, 0.18], ["C", 0.5, 0.5, 0.18], ["C", 0.6667, 0.8333, 0.18], ["C", 0.5, 1.0, 0.18], ["C", 0.6667, 0.3333, 0.18], ["C", 0.8333, 0.6667, 0.18], ["C", 0.8333, 0.1667, 0.18], ["Si", 1.0, 0.5, 0.2217], ["Si", 0.1667, 0.8333, 0.2217], ["Si", 0.0, 0.0, 0.2217], ["Si", 0.1667, 0.3333, 0.2217], ["Si", 0.3333, 0.6667, 0.2217], ["Si", 0.3333, 0.1667, 0.2217], ["Si", 0.5, 0.5, 0.2217], ["Si", 0.6667, 0.8333, 0.2217], ["Si", 0.5, 1.0, 0.2217], ["Si", 0.6667, 0.3333, 0.2217], ["Si", 0.8333, 0.6667, 0.2217], ["Si", 0.8333, 0.1667, 0.2217], ["C", 0.1667, 0.6667, 0.2356], ["C", 0.3333, 0.0, 0.2356], ["C", 0.1667, 0.1667, 0.2356], ["C", 0.3333, 0.5, 0.2356], ["C", 0.5, 0.8333, 0.2356], ["C", 0.5, 0.3333, 0.2356], ["C", 0.6667, 0.6667, 0.2356], ["C", 0.8333, 0.0, 0.2356], ["C", 0.6667, 0.1667, 0.2356], ["C", 0.8333, 0.5, 0.2356], ["C", 0.0, 0.8333, 0.2356], ["C", 0.0, 0.3333, 0.2356], ["H", 0.1667, 0.6667, 0.2591], ["H", 0.3333, 0.0, 0.2591], ["H", 0.1667, 0.1667, 0.2591], ["H", 0.3333, 0.5, 0.2591], ["H", 0.5, 0.8333, 0.2591], ["H", 0.5, 0.3333, 0.2591], ["H", 0.6667, 0.6667, 0.2591], ["H", 0.8333, 0.0, 0.2591], ["H", 0.6667, 0.1667, 0.2591], ["H", 0.8333, 0.5, 0.2591], ["H", 0.0, 0.8333, 0.2591], ["H", 0.0, 0.3333, 0.2591], ["Si", 0.8481, 0.4531, 0.942], ["Si", 0.6036, 0.8815, 0.8901], ["O", 0.6724, 0.3663, 0.6393], ["O", 0.1666, 0.8518, 0.6389], ["Si", 0.9923, 0.1645, 0.9515], ["O", 0.5151, 0.4979, 0.6377], ["O", 0.3593, 0.3495, 0.7563], ["O", 0.7189, 0.1418, 0.7375], ["Er", 0.5226, 0.1971, 0.9376], ["Si", 0.3458, 0.6709, 0.6763], ["Si", 0.8272, 0.1889, 0.9051], ["O", 0.4075, 0.3101, 0.8449], ["O", 0.5369, 0.2326, 0.7299], ["Er", 0.8558, 0.5878, 0.7583], ["Er", 0.5069, 0.0155, 0.7109], ["O", 0.9658, 0.1763, 0.9169], ["O", 0.6207, 0.2569, 0.8169], ["O", 0.9738, 0.8791, 0.8876], ["Si", 0.0527, 0.9111, 0.7157], ["O", 0.6737, 0.48, 0.8561], ["O", 0.2936, 0.3377, 0.6935], ["O", 0.6551, 0.8157, 0.9626], ["O", 0.1373, 0.3045, 0.964], ["O", 0.8945, 0.2154, 0.816], ["Er", 0.9259, 0.1078, 0.7296], ["O", 0.2379, 0.1071, 0.8038], ["O", 0.2409, 0.0321, 0.8603], ["O", 0.1851, 0.8472, 0.9039], ["O", 0.6765, 0.0372, 0.9075], ["O", 0.4823, 0.9955, 0.9617], ["O", 0.4959, 0.4892, 0.9637], ["O", 0.8806, 0.4436, 0.8333], ["Er", 0.8005, 0.7418, 0.8549], ["O", 0.1644, 0.3311, 0.6412], ["O", 0.3375, 0.6574, 0.9624], ["O", 0.5613, 0.8929, 0.7991], ["O", 0.9047, 0.9095, 0.7056], ["O", 0.7581, 0.3548, 0.7685], ["O", 0.3327, 0.7039, 0.8344], ["Er", 0.4793, 0.4947, 0.7198], ["O", 0.483, 0.6592, 0.689], ["Si", 0.7103, 0.2934, 0.7356], ["Er", 0.7152, 0.7805, 0.6775], ["Er", 0.0119, 0.1037, 0.8013], ["O", 0.3103, 0.1379, 0.6396], ["O", 0.8498, 0.1588, 0.966], ["O", 0.4623, 0.4955, 0.8862], ["Si", 0.9346, 0.328, 0.8432], ["O", 0.6571, 0.5361, 0.6863], ["O", 0.5132, 0.2728, 0.8963], ["O", 0.4501, 0.7787, 0.9064], ["Si", 0.505, 0.8017, 0.8297], ["O", 0.853, 0.2341, 0.8713], ["O", 0.6693, 0.9583, 0.6867], ["Er", 0.9797, 0.8044, 0.9337], ["O", 0.0334, 0.757, 0.7259], ["O", 0.7638, 0.5694, 0.8045], ["O", 0.6686, 0.1837, 0.6795], ["Er", 0.33, 0.1326, 0.7601], ["O", 0.582, 0.9175, 0.8564], ["Er", 0.6977, 0.7812, 0.7864], ["Si", 0.2563, 0.1577, 0.8383], ["O", 0.8207, 0.1604, 0.6394], ["O", 0.6905, 0.7939, 0.8925], ["O", 0.7968, 0.3031, 0.9228], ["O", 0.9811, 0.489, 0.9643], ["O", 0.0057, 0.258, 0.6905], ["O", 0.8, 0.6519, 0.6391], ["Si", 0.1175, 0.8801, 0.8748], ["O", 0.8298, 0.6762, 0.9659], ["O", 0.0227, 0.994, 0.6399], ["O", 0.8217, 0.0055, 0.7704], ["O", 0.9971, 0.0167, 0.9624], ["O", 0.2624, 0.4466, 0.7994], ["Si", 0.7196, 0.426, 0.8246], ["O", 0.1121, 0.0319, 0.742], ["O", 0.5669, 0.6871, 0.8292], ["O", 0.0708, 0.644, 0.7775], ["Er", 0.6999, 0.1318, 0.7901], ["O", 0.1697, 0.9816, 0.6881], ["Si", 0.1679, 0.9937, 0.6529], ["O", 0.6952, 0.3686, 0.9639], ["Er", 0.3128, 0.4726, 0.8437], ["O", 0.988, 0.5006, 0.6389], ["O", 0.83, 0.4288, 0.7162], ["O", 0.6833, 0.6459, 0.7486], ["Er", 0.1088, 0.6349, 0.8231], ["O", 0.1521, 0.8261, 0.9641], ["Er", 0.3142, 0.812, 0.9367], ["Si", 0.2448, 0.4066, 0.7652], ["O", 0.0804, 0.2674, 0.7603], ["O", 0.1004, 0.4488, 0.8491], ["Er", 0.2176, 0.7175, 0.7406], ["O", 0.8828, 0.5786, 0.9192], ["O", 0.1932, 0.5191, 0.6828], ["O", 0.3501, 0.1682, 0.9634], ["O", 0.3611, 0.9446, 0.7484], ["Er", 0.5259, 0.6454, 0.9328], ["Si", 0.6563, 0.5011, 0.6523], ["Si", 0.6729, 0.0586, 0.6591], ["O", 0.3503, 0.6863, 0.6405], ["Er", 0.8891, 0.3685, 0.6748], ["O", 0.1387, 0.2095, 0.8424], ["Si", 0.5155, 0.3873, 0.874], ["Si", 0.1719, 0.3544, 0.6773], ["O", 0.2956, 0.5511, 0.7447], ["O", 0.8721, 0.8834, 0.818], ["O", 0.5263, 1.0, 0.639], ["O", 0.0451, 0.7567, 0.8494], ["O", 0.339, 0.7956, 0.6957], ["O", 0.6813, 0.8513, 0.6372]]}, "definitions": "The barrier for holes is the channel's valence edge less the insulator's, and that for electrons is the insulator's conduction edge less the channel's. By our own rule, the glass's valence edge passes over one filled level for every 20 anions, which in oxides usually puts it 0.2 to 0.7 eV under the highest, and with nitrogen can put it further. Its conduction edge passes over up to as many empty levels that are spread over fewer than ten atoms.", "run_times": ["r²SCAN and HSE06 on the channel's crystal in our DFT code (8 atoms): 8 s on 16 vCPUs (Intel Xeon).", "melt, quench and vibrations of the glass with PET-MAD, 6 runs (110 atoms): 1,765 to 1,879 s each on 4 vCPUs (AMD EPYC).", "r²SCAN relaxation of the glass in our DFT code, 6 runs (110 atoms): 159 to 420 s each on 16 vCPUs (AMD EPYC, Intel Xeon).", "levels of the glass in our DFT code, once with HSE06 and twice with dielectric-dependent PBE0, 6 runs (110 atoms): 327 to 532 s each on 16 vCPUs (AMD EPYC, Intel Xeon).", "melt and quench of the insulator on the channel with PET-MAD, 10 runs (279 atoms): 1,216 to 1,776 s each on 16 vCPUs (AMD EPYC).", "r²SCAN relaxation of the stack in our DFT code, 10 runs (375 atoms): 235 to 571 s each on 16 vCPUs (AMD EPYC, Intel Xeon)."]}